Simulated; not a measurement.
{"formula": "Cd2Co3O8", "space_group": "P-1", "property": "magnetic ordering temperature, exchange couplings and magnons", "method": {"name": "r²SCAN+U (U = 2.3 eV on Co) fit to collinear orders' energies, with a classical Monte Carlo", "program": "The DFT code and UppASD 6.0.2", "known_error": "On oxides and fluorides with a U it was mostly too low, and came within a quarter of the measured ordering temperature for 7 of 9 in our first test but only 1 of 11 in a second, where it gave 0.1 to 2 times the measured one, and it was far too high for a ferromagnetic iodide."}, "notes": ["These values belong to the calculated collinear order, which may well not be the real one, and another order would have others.", "The couplings are from the energies of collinear orders, with the relaxed crystal held. 27 runs were made, in cells of up to 26 atoms. The k-meshes have 32 to 64 points.", "The model leaves out anisotropy, which can hold a collinear order against a small gain.", "The Curie–Weiss temperature is much rougher than an ordering temperature, and can have the wrong sign where couplings compete.", "A coupling's neighbours are the number of such pairs that an atom of its first site has, on average.", "With the same couplings, quantum spins S would have mean-field and Curie–Weiss temperatures (S + 1)/S times as large as these classical ones.", "With a U the couplings and magnons may still be too strong. Classical spins order too low, which can hide that in the temperature.", "An element's sites are numbered as they come in the structure.", "The remaining notes are on the crystal's structure and ground state.", "In our tests on oxides, the gap in r²SCAN with a U missed measured ones by 0.5 eV on average, and was about as often too wide as too narrow.", "r²SCAN+U can choose the wrong magnetic order, or give one to a crystal that really has none.", "With a U, an order of the d orbitals can distort a crystal far more than it really does."], "caution": "Some of these results are doubtful; see the notes after them.", "structure": {"cell": {"a": 4.875, "b": 5.705, "c": 6.049, "alpha": 62.59, "beta": 72.63, "gamma": 89.78}, "sites": [["Cd", "2i", 0.17, 0.7166, 0.5563], ["Co", "1a", 0, 0, 0], ["Co", "2i", 0.4935, 0.2563, 0.9992], ["O", "2i", 0.1081, 0.6806, 0.1973], ["O", "2i", 0.1123, 0.1238, 0.201], ["O", "2i", 0.407, 0.0914, 0.8053], ["O", "2i", 0.4601, 0.5924, 0.7938]], "relaxed_in": "r²SCAN+U (U = 2.3 eV on Co)", "starting_structure": "a calculated one, made by putting other elements into a structure from the Materials Project or the Crystallography Open Database and relaxing it with the learned potential PET-OMat"}, "values": {"curie_temperature_K": null, "mean_field_temperature_K": null, "curie_weiss_temperature_K": -3.5, "model_keeps_the_order": false, "magnon_bandwidth_meV": null, "mean_spins_with_what_they_induce_μB": {"Co1": 1.0, "Co2": 1.0}, "chief_couplings": [{"pair": "Co2–Co2", "distance_Å": 2.79, "neighbours": 1, "spins": "opposed", "J_meV": -3.45}, {"pair": "Co2–Co2", "distance_Å": 2.92, "neighbours": 1, "spins": "opposed", "J_meV": -0.79}, {"pair": "Co2–Co2", "distance_Å": 5.34, "neighbours": 1, "spins": "opposed", "J_meV": -0.27}, {"pair": "Co2–Co2", "distance_Å": 5.55, "neighbours": 1, "spins": "opposed", "J_meV": -4.06}, {"pair": "Co2–Co2", "distance_Å": 5.64, "neighbours": 1, "spins": "opposed", "J_meV": -0.63}, {"pair": "Co2–Co2", "distance_Å": 5.7, "neighbours": 2, "spins": "parallel", "J_meV": -0.1}, {"pair": "Co1–Co2", "distance_Å": 2.82, "neighbours": 2, "spins": "half opposed", "J_meV": 3.85}, {"pair": "Co1–Co2", "distance_Å": 2.86, "neighbours": 2, "spins": "half opposed", "J_meV": -1.89}, {"pair": "Co1–Co2", "distance_Å": 4.87, "neighbours": 2, "spins": "half opposed", "J_meV": -0.19}, {"pair": "Co1–Co2", "distance_Å": 4.92, "neighbours": 2, "spins": "half opposed", "J_meV": 0.54}, {"pair": "Co1–Co2", "distance_Å": 5.27, "neighbours": 2, "spins": "half opposed", "J_meV": -0.04}, {"pair": "Co1–Co2", "distance_Å": 5.31, "neighbours": 2, "spins": "half opposed", "J_meV": -0.19}, {"pair": "Co1–Co1", "distance_Å": 4.88, "neighbours": 2, "spins": "parallel", "J_meV": 3.88}]}, "ground_state": {"method": "r²SCAN+U", "program": "dft", "energy_above_hull_meV_per_atom": 36, "magnetic_order": "ferrimagnetic", "kind_of_order_is_decided_in_this_method": false}, "notes_on_the_results": {"notes": ["They are fitted to E = −Σ J e·e over pairs of unit vectors, so a positive J favours parallel spins. There are 16 couplings, out to 5.7 Å, which take in those of longer bonds. Of the couplings, 3 are too small to tell from none, and taken as none. The fit has no separate term for one bond within that reach, at 5.68 Å, so its coupling is either missing or taken in by others. The fit misses the energies by 0.03 meV per spin, where those energies span 9.7 meV per spin.", "All of one atom's couplings add up to: Co1 +7.76, Co2 +8.99 meV. In such a sum each counts as positive where it favours this order. In the model, parallel spins lie 4.7 meV per spin above this order, with the structure held.", "Cooled in UppASD, the model ends in a spiral or canted state, 0.82 meV per spin below this order. That gain is 16.0% of the cooled state's energy. In that state the Co1–Co2 pairs at 2.82 Å that are opposed in this order have a mean cosine of +0.66, and the Co1–Co2 pairs at 2.86 Å that are opposed in this order have a mean cosine of +0.02.", "In a classical Monte Carlo (UppASD) the cooled state orders at 14 K, against 39 K in mean field. Since that state isn't the collinear order that was calculated, neither of its temperatures is given as a value. In a ferrimagnet the Curie–Weiss temperature describes only the susceptibility far above the transition, and says little about the transition itself.", "The remaining notes are on the crystal's structure and ground state.", "The crystal's relaxation began in space group C2/m with 13 atoms in the primitive cell, and didn't keep that symmetry.", "The magnetic order is undecided, since the lowest states are too close to rank with confidence."]}, "run_times": {"this_property": ["r²SCAN+U single point, 3 runs (13 atoms, 64 k-points, spin-polarised): 34 to 58 s each on 4 vCPUs, summing to 2.2 min.", "r²SCAN+U single point, 24 runs (26 atoms, spin-polarised): from 12 s to 47 s (both of those: 36 k-points) on 16 vCPUs, summing to 10 min.", "UppASD, classical Heisenberg Monte Carlo temperature scan with the model's ground state (3 spins and 20 couplings per cell, supercells of some thousands of spins): 32 s on 16 vCPUs (AMD EPYC).", "Together these used 3.1 vCPU-hours."]}}